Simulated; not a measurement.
{"property": "capture of carriers at a defect's level", "host": "α-Al₂O₃", "formula": "Al2O3", "space_group": "R-3c", "defect": "Ge on a site of Al next to Zr on a site of Al", "symbol": "Ge_Al–Zr_Al", "level": "(+2/+1)", "method": "Every value is calculated by DFT, and not measured, in our plane-wave PAW DFT code. Each is under its method's name: the screened hybrid HSE06; DD-r²SCAN, which is r²SCAN with a share of 1/ε∞ = 0.322 of unscreened exact exchange; the middle-range hybrid HISS; or plain r²SCAN, whose gap is too narrow. The cell has 190 sites, on r²SCAN's lattice, with one mean-value k-point and smooth cutoffs centred on 510 eV (HSE06 and HISS) and 540 eV (DD-r²SCAN and r²SCAN). Each charge's start came from a search of many sites, shapes and spins in r²SCAN and HSE06, on an earlier build. HSE06 relaxed those starts. To find two states that a downhill path joins, one charge's structure is then given the other charge and relaxed. Each method relaxed both states at those spins, and followed each along the line through the minima, with closed shells kept unpolarised. Lower electronic states were searched for at both minima's structures, and not at the other points. The points take a looser SCF tolerance than the default, which moved a test's energy by under 0.2 meV. Where the carrier leaves its orbital on the defect, the difference of the two curves is extended as a straight line. Levels have Kumagai and Oba's correction (Phys. Rev. B 89, 195205), and count from that method's own band edges. The ions beyond the cell are added, as a second vibration that a point charge displaces, to the relaxation energies, Huang–Rhys factors, light, barriers and cross-sections. Cross-sections follow Alkauskas, Yan and Van de Walle (Phys. Rev. B 90, 075202), on each method's anharmonic curves. All take HSE06's electron–phonon coupling with the bands within 26 meV of the edge, uncorrected for the cell's charge, and a point charge's Sommerfeld factor at HSE06's harmonic mean mass. That analysis is by our own code. There is no spin–orbit coupling, dispersion term, vibrational entropy or narrowing of the gap by vibrations.", "lab_check": {"result": "This kind missed most of the marks that were set before it was compared with measurements. Only its levels passed. The figures are HSE06's, mostly for Si, Ge and GaN, and no gate oxide or silicon nitride was checked.", "levels": "Passed in HSE06 and DD-r²SCAN, and missed in the other two. 55 of 57 were found, and missed by 0.13 eV on average (10% of the gap), and by up to 0.67. DD-r²SCAN's missed by 0.13, HISS's by 0.18 and r²SCAN's by 0.28. Differences within a host missed by 0.14 eV, which is 90% of their mean size, though those over 0.2 eV had the right sign in 93% of pairs. The only three in oxides (Ga₂O₃ and ZnO) were all about 0.4 eV too shallow (34 to 71% of their depth). HSE06's gaps of GaN and AlN are 8% too narrow, and the other hybrids' 5 to 16% too wide. Oxides' gaps may be further off.", "relaxation_energies": "Missed. 20 were too large by 0.17 eV on average (53% of the measured mean), as an offset and not a factor, and the other hybrids' were larger still. In GaN about 0.07 eV of that comes from how the measured ones are defined. Changes within a host were good to 28%, and those over 0.1 eV had the right sign in 96% of pairs. Ten phonon energies were 37% too low, largely as they leave out the ions beyond the cell.", "light": "Missed. All 16 energies were too low, by 0.45 eV on average (17%; DD-r²SCAN's missed by 12% and HISS's by 11%) and by up to 1.3 in ZnO, though changes over 0.2 eV within a host all had the right sign. Ten widths in GaN were within 11% on average, but their order was unreliable.", "cross_sections": "Missed badly. 30 of 44 got a value. The 16 that release under three times their relaxation energy were off by a median factor of 10, and by up to 10⁵. The other 14 were off by a median factor of about 6,000, and by up to 10¹⁰ or more, nearly all too low, as were all 7 at attractive centres.", "barriers": "Missed. The cross-sections' own had a value for only 11, which missed by 0.02 eV on average, or as much as their size. Of the 16 classical barriers on the curves, 8 were under 0.1 eV, and the rest were 0.12 to 2.3 eV. So a high barrier or a small cross-section here doesn't show that the real capture is slow."}, "known_error": "A random sample, of 69 levels of 25 defects, was repeated in HSE06 in a cell about twice as large, at one k-point. In gaps over 2 eV the levels moved by 0.3% of the gap on average, the relaxation energies by 1.5% of their mean and the barriers by 5% of theirs. In narrower gaps those were 1.3%, 7% and 27%, the last mostly in a few cases. Cross-sections typically moved under twofold, but at worst by over 10⁵ (in Ge). By the later, fuller set of those repeats, about one in nine distances between the minima, and one in seven Huang–Rhys factors, moved by 10% or more. Searching 26 crossings in all coordinates changed their barriers by about 20% of their mean, and lowered 5 by over 0.1 eV. In a small cell, VASP's HSE06 repeated 172 sums of the two relaxation energies to 0.3% of their mean in the wider gaps, and to 0.5% in the narrower. In one more it ended in another electronic state, and was 55% higher. A barrier that rests on an extended curve is rough. Searching 61 defects again, with three times the random moves, found a lower state at 7 of their 183 stable charges (4%).", "definitions": "Q is the mass-weighted distance along the straight line from the higher charge's minimum (x = 0) to the lower's (x = 1). A charge's relaxation energy is its energy at the other's structure above its own minimum. Its phonon energy is from the cell's curvature along Q about that minimum, and its Huang–Rhys factor counts the phonons in its relaxation. A barrier on the curves is the least classical energy at which the two states meet, with the carrier at its band's edge. Tunnelling or a crossing off the line can make a real activation energy far lower, and a repulsive centre's field adds to it. Marcus's is (released − λ)²/4λ, for the mean relaxation energy λ, where the two are within twofold. A capture is inverted if it releases more than the final charge's relaxation energy. Light's energies are vertical ones, between the level and that band's edge. They're given where they lie in the gap and both charges keep the carrier on the defect, and don't show that it glows. A width is at half height, for a Gaussian. It takes one vibration along the line for all those in the cell, and so is narrower than they would give wherever soft and stiff ones both take part. A cross-section is for direct capture by many phonons alone, into one final structure, and is the coefficient over √(3kT/m), with the density-of-states mass. It leaves out capture through excited or hydrogen-like states, other vibrations, Auger capture and light, so a real one can be far larger. The carrier is taken to be in its band, though many oxides trap holes by themselves. A host's atom between the sites, with an empty site beside it, has sometimes just swung aside by about 1 Å, with its bonds whole. A small v is a vacancy.", "notes_with_values_in_HSE06_unless_they_name_another_method": ["Some of these results are doubtful; see the notes after them."], "band_gap_eV": {"HSE06": 8.11, "DD-r²SCAN": 10.15, "HISS": 9.45, "r²SCAN": 7.15}, "level_above_valence_band_eV": {"HSE06": 5.69, "DD-r²SCAN": 6.68, "HISS": 6.27, "r²SCAN": 4.64}, "distance_between_the_minima_u½Å": {"HSE06": 1.13, "DD-r²SCAN": 1.14, "HISS": 1.13, "r²SCAN": 1.87}, "longest_move_of_an_atom_Å": {"HSE06": 0.08, "DD-r²SCAN": 0.08, "HISS": 0.08, "r²SCAN": 0.22}, "part_of_each_relaxation_energy_from_ions_beyond_the_cell_eV": 0.39, "states": [{"charge": 2, "net_spin_μB": 0, "structure_in_HSE06": "One Ge lies on a 6-fold site of Al, with 6 O at 1.84 to 1.95 Å. One Zr lies on a 6-fold site of Al, with 6 O at 1.95 to 2.19 Å. Those two atoms are 3.66 Å apart.", "relaxation_energy_eV": {"HSE06": 1.11, "DD-r²SCAN": 1.2, "HISS": 1.2, "r²SCAN": 1.93}, "phonon_energy_meV": {"HSE06": 70, "DD-r²SCAN": 73, "HISS": 74, "r²SCAN": 65}, "Huang_Rhys_factor": {"HSE06": 14.0, "DD-r²SCAN": 15.0, "HISS": 14.0, "r²SCAN": 27.0}}, {"charge": 1, "net_spin_μB": 1, "structure_in_HSE06": "One Ge lies on a 6-fold site of Al, with 6 O at 1.83 to 1.97 Å. One Zr lies on a 6-fold site of Al, with 6 O at 1.99 to 2.20 Å. Those two atoms are 3.65 Å apart.", "relaxation_energy_eV": {"HSE06": 1.07, "DD-r²SCAN": 1.21, "HISS": 1.2, "r²SCAN": 1.22}, "phonon_energy_meV": {"HSE06": 68, "DD-r²SCAN": 72, "HISS": 73, "r²SCAN": 55}, "Huang_Rhys_factor": {"HSE06": 14.0, "DD-r²SCAN": 15.0, "HISS": 15.0, "r²SCAN": 19.0}}], "electron_capture": {"reaction": "Ge_Al–Zr_Al(+2) + e⁻ → Ge_Al–Zr_Al(+1)", "centre": "attractive", "energy_released_eV": {"HSE06": 2.43, "DD-r²SCAN": 3.47, "HISS": 3.17, "r²SCAN": 2.51}, "barrier_rests_on_an_extended_curve_in": "HSE06, DD-r²SCAN and HISS", "Marcus's_barrier_eV": {"HSE06": 0.41, "DD-r²SCAN": 1.06, "HISS": 0.81, "r²SCAN": 0.14}, "emitted_light_eV": {"HSE06": 1.36, "DD-r²SCAN": 2.26, "HISS": 1.97, "r²SCAN": 1.28}, "its_width_at_0_K_eV": {"HSE06": 0.68, "DD-r²SCAN": 0.75, "HISS": 0.75, "r²SCAN": 0.57}, "absorbed_light_that_frees_the_carrier_eV": {"HSE06": 3.54, "DD-r²SCAN": 4.67, "HISS": 4.37, "r²SCAN": 4.43}, "doubts_on_the_cross_section": "An attractive centre often captures much faster through its hydrogen-like states.", "direct_multiphonon_cross_section_at_300_K_cm²": {"HSE06": 4.9e-17, "DD-r²SCAN": 1.3e-20, "HISS": 4e-19, "r²SCAN": 2.6e-17}, "its_range_among_the_hybrids_in_decades": 3.6, "in_HSE06": {"coupling_eV_per_u½Å": 0.058, "coupling_taken_at": "Ge_Al–Zr_Al(+1)", "Sommerfeld_factor_at_300_K": 20.0, "coefficient_at_300_K_cm³_per_s": 9.3e-10, "cross_section_cm²": {"150 K": 7.2e-17, "450 K": 6.1e-17}, "its_activation_energy_near_300_K_eV": 0.0}}, "hole_capture": {"reaction": "Ge_Al–Zr_Al(+1) + h⁺ → Ge_Al–Zr_Al(+2)", "centre": "repulsive", "energy_released_eV": {"HSE06": 5.69, "DD-r²SCAN": 6.68, "HISS": 6.27, "r²SCAN": 4.64}, "barrier_on_the_curves_eV": {"HSE06": "over 2.5", "DD-r²SCAN": "over 2.5", "HISS": "over 2.5"}, "Marcus's_barrier_eV": {"HSE06": "over 2.5", "DD-r²SCAN": "over 2.5", "HISS": "over 2.5", "r²SCAN": 1.49}, "emitted_light_eV": {"HSE06": 4.57, "DD-r²SCAN": 5.48, "HISS": 5.07, "r²SCAN": 2.72}, "its_width_at_0_K_eV": {"HSE06": 0.71, "DD-r²SCAN": 0.74, "HISS": 0.74, "r²SCAN": 0.85}, "absorbed_light_that_frees_the_carrier_eV": {"HSE06": 6.76, "DD-r²SCAN": 7.89, "HISS": 7.48, "r²SCAN": 5.87}, "doubts_on_the_cross_section": "In HSE06 the capture releases over three times its relaxation energy, where one vibration gives far too little, and other routes usually take over.", "direct_multiphonon_cross_section_at_300_K_cm²": {"HSE06": "under 1e-24", "DD-r²SCAN": "under 1e-24", "HISS": "under 1e-24", "r²SCAN": "under 1e-24"}, "in_HSE06": {"coupling_eV_per_u½Å": 0.017, "coupling_taken_at": "Ge_Al–Zr_Al(+2)", "Sommerfeld_factor_at_300_K": 0.0013}}, "agreement_between_methods": {"the_level_lies": {"in the gap's upper half": "HSE06, DD-r²SCAN, HISS and r²SCAN"}, "the_lower_barrier_on_the_curves_is": {"the electron's": "HSE06, DD-r²SCAN, HISS and r²SCAN"}, "the_electron's_capture_is": {"inverted": "HSE06, DD-r²SCAN, HISS and r²SCAN"}, "the_hole's_capture_is": {"inverted": "HSE06, DD-r²SCAN, HISS and r²SCAN"}, "range_of_λ_among_the_hybrids_as_percent_of_its_mean": 10}, "atoms_in_HSE06": {"orbital_that_takes_the_carrier": "By Löwdin's projections at x = 0.5 and one k-point, which can make like atoms differ, it has 76% on Zr1 (mostly d), and 0% on the half of the atoms that is furthest from the defect.", "bonds_and_near_distances_that_change_most_Å_from_+2_to_+1": ["O7–Zr1 1.954 → 2.058", "O9–Zr1 1.971 → 2.074", "O9–Al3 1.950 → 1.876", "O7–Al1 2.017 → 1.952", "O8–Al4 1.940 → 1.881", "Al2–O9 2.001 → 1.942"], "columns": "atom | place at x = 0, in Å from the defect's middle | move to x = 1, in Å | moments at x = 0 and 1, in μB | Bader charges likewise", "nearest_atoms": ["Ge1 | 0.01 -1.39 -1.19 | 0.00 -0.01 0.00 | 0.00 0.02 | 2.59 2.56", "Zr1 | -0.01 1.39 1.19 | 0.06 0.00 -0.02 | 0.00 0.67 | 2.71 2.21", "O1 | 0.90 -2.75 -0.33 | 0.00 -0.02 0.00 | 0.00 0.01 | -1.57 -1.57", "O2 | -1.64 -1.48 -0.34 | -0.01 -0.01 0.00 | 0.00 0.01 | -1.57 -1.57", "O3 | 0.79 0.07 -0.36 | 0.01 -0.03 -0.04 | 0.00 0.02 | -1.51 -1.51", "O4 | -0.74 -2.63 -2.48 | 0.00 -0.01 0.00 | 0.00 0.00 | -1.61 -1.61", "O5 | 1.46 -1.40 -2.48 | 0.00 -0.01 -0.02 | 0.00 0.00 | -1.61 -1.62", "O6 | -0.71 -0.12 -2.48 | 0.00 0.00 -0.01 | 0.00 0.00 | -1.61 -1.62", "O7 | -0.84 3.02 1.88 | -0.02 0.07 0.00 | 0.00 0.04 | -1.58 -1.65", "O8 | 1.84 1.26 1.87 | 0.06 -0.02 0.04 | 0.00 0.01 | -1.58 -1.62", "O9 | -0.99 -0.17 1.87 | -0.06 -0.03 0.03 | 0.00 0.04 | -1.58 -1.66", "O10 | 0.72 2.68 -0.36 | 0.00 0.06 -0.06 | 0.00 0.03 | -1.63 -1.66", "O11 | -1.49 1.33 -0.36 | 0.00 0.00 -0.02 | 0.00 0.00 | -1.63 -1.66", "Al1 | 0.00 4.22 0.50 | -0.01 -0.04 0.01 | 0.00 0.01 | 2.59 2.59", "Al2 | -2.47 -0.03 0.52 | 0.03 0.01 0.03 | 0.00 0.01 | 2.59 2.59", "Al3 | -2.41 -0.04 3.20 | 0.01 0.00 -0.01 | 0.00 0.01 | 2.59 2.59", "Al4 | 2.43 -0.01 3.21 | 0.00 0.01 0.00 | 0.00 0.00 | 2.59 2.59"]}, "curves_in_HSE06": {"columns": "x | Q in u½Å | the cell's energy in eV above its own minimum, of Ge_Al–Zr_Al(+2) | of Ge_Al–Zr_Al(+1). Brackets mark a point that the curve leaves out, as one charge's electrons are changing their state there or before it, and a dash one that wasn't obtained.", "points": ["-1.80 | -2.02 | 2.611 | –", "-1.34 | -1.50 | 1.409 | –", "-0.89 | -1.00 | 0.608 | (2.169)", "-0.44 | -0.49 | 0.145 | 1.342", "0.00 | 0.00 | 0.000 | 0.677", "0.25 | 0.28 | 0.046 | 0.386", "0.50 | 0.56 | 0.183 | 0.173", "0.75 | 0.84 | 0.408 | 0.043", "1.00 | 1.13 | 0.719 | 0.000", "1.45 | 1.63 | 1.485 | 0.140", "1.93 | 2.17 | 2.588 | 0.598", "2.42 | 2.73 | 4.021 | 1.397", "2.95 | 3.32 | 5.852 | 2.597"]}, "host_crystal": {"primitive_cell_Å": ["-4.7596 0.0000 0.0000", "2.3798 -4.1219 0.0000", "-2.3798 1.3740 4.3321"], "supercell_matrix": [[-2, -3, -1], [0, 2, -1], [3, 0, -1]], "nearest_image_Å": 12.7, "means_over_directions_in_r²SCAN": {"optical_permittivity": 3.1, "static_permittivity": 10.1, "mean_longitudinal_optical_phonon_meV": 108}, "masses_of_one_band_and_valley_in_HSE06": {"electron": {"density_of_states": 0.38, "harmonic_mean": 0.38}, "hole": {"density_of_states": 2.1, "harmonic_mean": 0.9}}}, "notes_on_the_results": {"notes_with_values_in_HSE06_unless_they_name_another_method": ["This Ge_Al–Zr_Al(+1) lies 0.43 eV above the lowest that was found at that charge, and so is metastable. The level between the two charges' lowest states is at 5.26 eV from the valence band's edge.", "Ge_Al–Zr_Al(+1) is never the lowest charge (a negative U), by at least 0.58 eV: +2 and 0 are equal at 4.68 eV from the valence band's edge.", "In the search for starts this pair at +2 lay above its separated parts at every Fermi level, so there it isn't bound, and would last only while they can't move."]}, "run_times": ["HSE06 relaxation and search for lower electronic states in our DFT code, 4 runs (190 atoms): 18 to 37 s each on one H100.", "HSE06 in our DFT code: both charges' relaxations, the points of both curves, and the searches for lower electronic states (190 atoms): 181 s on one H100.", "HSE06 relaxation of the perfect supercell, and band edges in the primitive cell, in our DFT code (190 atoms): 22 s on one H200.", "HSE06 electron–phonon couplings with the band edges in our DFT code (190 atoms): 118 s on one H100.", "DD-r²SCAN in our DFT code: both charges' relaxations, the points of both curves, and the searches for lower electronic states (190 atoms): 250 s on one H100.", "DD-r²SCAN relaxation of the perfect supercell, and band edges in the primitive cell, in our DFT code (190 atoms): 14 s on one H200.", "HISS in our DFT code: both charges' relaxations, the points of both curves, and the searches for lower electronic states (190 atoms): 332 s on one H100.", "HISS relaxation of the perfect supercell, and band edges in the primitive cell, in our DFT code (190 atoms): 28 s on one H200.", "r²SCAN in our DFT code: both charges' relaxations, the points of both curves, and the searches for lower electronic states (190 atoms): 806 s on 32 vCPUs (AMD EPYC 9755).", "r²SCAN relaxation of the perfect supercell, and band edges in the primitive cell, in our DFT code (190 atoms): 12 s on 32 vCPUs (AMD EPYC)."]}